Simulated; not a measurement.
{"formula": "Mg2Mo3O8", "space_group": "P6_3mc", "property": "point defect", "of": {"defect": "interstitial Mg"}, "method": {"name": "r²SCAN supercell at one k-point, searched from several starting structures in PBEsol, corrected for its size, and set against HSE06's band edges", "program": "VASP 6.6.1, with our DFT code for the band edges and the permittivity, and pydefect 0.10.1 for the correction"}, "notes": ["Charges from +2 to 0 were calculated, in a supercell of 78 atoms whose images lie 10.0 Å apart. There, at one mean-value k-point, away from Γ, VASP relaxed six defect structures with PBEsol, and then, with r²SCAN, the best at each charge that the defect held. A relaxation stops, often at its first step in the second functional, once it is predicted to gain under 4 meV more in the first or 8 meV in the second, and that gain is counted. One that runs out of steps may have up to 50 meV left. The size correction (after Kumagai and Oba) uses a static permittivity of 7 to 21 by axis.", "Only its likeliest places were calculated, so a lower one may have been missed. Only the nearest neighbours are listed, so longer bonds may be left out.", "The remaining notes are on the crystal's structure and ground state.", "A real form can lie above another if it is made at high pressure or temperature. DFT can also misrank two forms, as r²SCAN puts rutile above anatase, and hcp Co above bcc."], "caution": "Some of these results are doubtful; see the notes after them.", "values": {"host_band_gap_eV": 1.9, "stable_charges": [2, 1], "further_charges_may_be_stable": true, "transition_levels": [{"charges": "+2/+1", "above_valence_band_eV": null, "below_conduction_band_eV": null}], "formation_energy_with_fermi_level_at_valence_band_top_eV": {"+2": -2.3, "+1": null}, "formation_energy_with_fermi_level_in_mid_gap_eV": -0.4, "growth_for_these_energies": {"favours_the_defect": "most", "chemical_potentials_from_elements_at_0_K_eV": {"Mg": -3.03}, "in_equilibrium_with": ["solid MgO from the Materials Project", "solid MoO₂ from the Materials Project", "solid Mg₃Mo₃O₈ from our own calculations"]}, "opposite_growth": {"chemical_potentials_from_elements_at_0_K_eV": {"Mg": -3.27}, "in_equilibrium_with": ["solid MgO from the Materials Project", "solid MoO₂ from the Materials Project", "solid MgMoO₄ from the Materials Project"], "adds_to_formation_energy_eV": 0.24}, "unpaired_electrons": {"+2": 0, "+1": 1}}, "structure": {"cell": {"a": 5.752, "c": 10.338}, "sites": [["Mg", "2b", "1/3", "2/3", 0], ["Mg", "2b", "1/3", "2/3", 0.3947], ["Mo", "6c", 0.1826, 0.8174, 0.6799], ["O", "2a", 0, 0, 0.0836], ["O", "2b", "1/3", "2/3", 0.8172], ["O", "6c", 0.1688, 0.8312, 0.2729], ["O", "6c", 0.4836, 0.5164, 0.5492]], "relaxed_in": "r²SCAN", "starting_structure": "a calculated one from the Materials Project"}, "ground_state": {"method": "r²SCAN", "program": "our DFT code", "energy_above_hull_meV_per_atom": 59, "magnetic_order": "none"}, "notes_on_the_results": {"notes": ["Aligned by the mean electrostatic potential, HSE06's valence-band top lies 0.53 eV below r²SCAN's, and its conduction-band bottom 0.33 eV above r²SCAN's, whose gap is 1.05 eV with the supercell's settings. Unless it is said below, a deep level stays put while those edges move, so its depth changes by that edge's shift.", "It isn't known whether the defect can turn negative.", "At a charge of +2, it has 4 O at 1.87 to 1.99 Å. At a charge of +1 the defect has the localised electron. 31% of its orbital is on one Mo, with 36% in all on two more Mo nearby. The first Mo's 6 bonds to O, of 1.98 to 2.09 Å, change by between −0.01 and +0.05 Å.", "These energies put the crystal 2 meV per atom above its competing phases of other formulas, which is within the functional's error, so it is taken as level with them, which narrows the chemical potentials' range or fixes them. From its element at 0 K, whatever else that would form, it costs 3.03 eV less.", "The following capture's numbers are only for information, and aren't settled, since the energy of one of its two charges isn't. At a charge of +1 the defect can capture a hole from the valence-band top, which frees 1.12 eV. The atoms then move, by 0.9 amu^½ Å in mass-weighted distance, and give 0.42 eV to phonons, so the emission peaks at 0.70 eV. Of that relaxation, 0.18 eV is the correction for the cell's size, mostly for the ions' polarisation beyond it. The motion and its forces are only those within the cell. By the forces that set off that motion, the phonons' mean energy is 71 meV, and so the Huang–Rhys factor is 5.9. That makes the band 0.41 eV wide at half its height in the cold, and 0.43 eV at 300 K. The two states' parabolas cross 0.29 eV up, which is the classical barrier to capture without light. Any error in HSE06's gap passes into these energies.", "At a charge of +1 the electron is loosely trapped. In our tests such ones came out up to 1.1 eV deeper than in HSE06, so that charge's energy and levels aren't settled. Whether a charge more negative than +1 is stable isn't known, since that turns on an energy that this method can't give.", "These numbers aren't settled, and are only for information. With the Fermi level at the valence-band top, the formation energy came out at −1.19 eV at a charge of +1 and 0.59 eV or less at 0. A bound isn't a run's energy, but that of the next charge with a weakly bound carrier added. A localised carrier's energy is from an orbital of the distorted cell without it, and moves with its band edge from r²SCAN to HSE06. Counted from the valence-band top, the runs put the level (+2/+1) at 1.12 eV.", "O₂ is taken as no richer than at 1000 K and 1 bar, and all else is at 0 K. With the Fermi level less than 1.15 eV above the valence-band top its energy is below zero, so it would form until it had pushed the Fermi level back.", "The remaining notes are on the crystal's structure and ground state.", "The crystal lies 59 meV per atom above another structure of this formula, one from our own calculations in space group P6_3mc too but with its atoms arranged differently.", "At its size, the gap in r²SCAN is typically 20 to 40% too narrow, by our tests, and can be under half the real one."], "on_the_method": {"known_error": "This sort of defect wasn't checked systematically, but donors' levels deeper than 0.1 eV were 0.4 eV from measured ones on average, and anion vacancies' 0.6 eV; formation energies were 0.5 eV off for Schottky and Frenkel pairs, nearly all in halides, and a like calculation of neutral oxygen vacancies was 0.8 eV off."}}, "run_times": {"this_property": ["Our DFT code, r²SCAN single point (26 atoms, 48 k-points): 7 s on 4 vCPUs (AMD EPYC).", "Our DFT code, HSE06 single point with band energies (26 atoms, 75 k-points, bands at 2 k-points): 2.0 min on 16 vCPUs (AMD EPYC).", "Our DFT code, r²SCAN single point with band energies (26 atoms, 75 k-points, bands at 4 k-points): 11 s on 4 vCPUs (AMD EPYC).", "Our DFT code, r²SCAN DFPT Γ-point phonons, permittivity and Born charges with their ground state (26 atoms, 108 k-points, further k-points of its own for the field's response): 1.9 min on 16 vCPUs (AMD EPYC).", "pydefect, finite-size charge corrections, 10 runs: 2 to 6 s each on 4 vCPUs (AMD EPYC), summing to 34 s.", "Its runs, timed or not, include those on the perfect crystal, and any on an element, but not those behind its hull of competing phases."]}}